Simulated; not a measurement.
{"series": "Core levels of the products of the adsorption of Cl2 on the close-packed faces of bare metals", "what_changes": "the metal", "about": "These values are gathered from the members' own records, and the series may have further members that aren't given here. A pair of members is compared in the methods that have both. The methods disagree on it if two put it in opposite orders, each by more than any stated margin, and it's otherwise too close to tell if one is within that margin. Signs are counted likewise. A percentage is null where the mean size is within the margin. Agreement between methods doesn't show that they're right.", "quantities": [{"quantity": "Cl 2p3/2 binding energy from the Fermi level, in eV", "methods_and_checks": ["Plane-wave PAW DFT in VASP 6.6.1, as the difference of total energies with and without a core hole, corrected on a surface for the hole's periodic images. Each functional takes the same structure, which r²SCAN+rVV10 in our DFT code relaxed, mostly from a learned potential's proposal. Each element's binding energies are tied to one measured line, so the functionals' agreement on their size shows little, and it's their changes between members that test them. The runs have a frozen core, and on our test molecules r²SCAN's 2p shifts of Al, Si, P and S were on average 6 to 7% larger than all-electron PySCF's, by up to 0.6 eV, and some metals' were off by as large a share or more. A small shift whose initial- and final-state parts nearly cancel can be off by a larger one. A member with unlike atoms of an element gives the sort that its note names. Unless the quantity names an element, that atom can be of another element from one member to the next, as the one that binds comes first. Outside metals each face has its own zero, its vacuum level, so a change of binding energy between faces includes that of their potentials, and spectra wouldn't show it as it stands. Members can differ in their site and coverage, and their own records have the known errors."], "members": [{"member": "bare Al(111)", "note": "2p3/2 of Cl, bonded to Al of the surface; its sort is unchecked against measurements", "r²SCAN": 198.04, "RPBE": 198.09, "PBEsol": 198.14}, {"member": "bare Co(0001)", "note": "2p3/2 of Cl, bonded to 3 Co of the surface", "r²SCAN": 198.67, "RPBE": 198.72, "PBEsol": 198.73}, {"member": "bare Cu(111)", "note": "2p3/2 of Cl, bonded to 3 Cu of the surface", "r²SCAN": 198.29, "RPBE": 198.37, "PBEsol": 198.37}, {"member": "bare Mo(110)", "note": "2p3/2 of Cl, bonded to 3 Mo of the surface", "r²SCAN": 199.43, "RPBE": 199.46, "PBEsol": 199.49}, {"member": "bare Ru(0001)", "note": "2p3/2 of Cl, bonded to 3 Ru of the surface", "r²SCAN": 198.84, "RPBE": 198.91, "PBEsol": 198.96}, {"member": "bare Rh(111)", "note": "2p3/2 of Cl, bonded to 3 Rh of the surface", "r²SCAN": 198.56, "RPBE": 198.64, "PBEsol": 198.69}, {"member": "bare Pd(111)", "note": "2p3/2 of Cl, bonded to 3 Pd of the surface", "r²SCAN": 198.01, "RPBE": 198.12, "PBEsol": 198.16}, {"member": "bare Ta(110)", "note": "2p3/2 of Cl, bonded to 3 Ta of the surface", "r²SCAN": 199.72, "RPBE": 199.74, "PBEsol": 199.75}, {"member": "bare W(110)", "note": "2p3/2 of Cl, bonded to 3 W of the surface; its sort is unchecked against measurements", "r²SCAN": 199.63, "RPBE": 199.68, "PBEsol": 199.7}, {"member": "bare Ir(111)", "note": "2p3/2 of Cl, bonded to 3 Ir of the surface", "r²SCAN": 198.79, "RPBE": 198.88, "PBEsol": 198.92}, {"member": "bare Pt(111)", "note": "2p3/2 of Cl, bonded to 3 Pt of the surface", "r²SCAN": 198.37, "RPBE": 198.47, "PBEsol": 198.52}], "agreement": {"margin": 0.1, "all methods": {"on_each_member's_sign": {"agree": 11, "disagree": 0}, "on_each_pair's_order": {"agree": 50, "disagree": 0, "too_close_to_tell": 5}}, "RPBE against r²SCAN": {"on_each_member's_sign": {"agree": 11, "disagree": 0}, "on_each_pair's_order": {"agree": 50, "disagree": 0, "too_close_to_tell": 5}, "mean_difference": 0.0664, "mean_absolute_difference_as_percent_of_the_mean_size": 0.0, "mean_absolute_difference_in_changes_between_members_as_percent_of_their_mean_size": 4.8}, "PBEsol against r²SCAN": {"on_each_member's_sign": {"agree": 11, "disagree": 0}, "on_each_pair's_order": {"agree": 50, "disagree": 0, "too_close_to_tell": 5}, "mean_difference": 0.0982, "mean_absolute_difference_as_percent_of_the_mean_size": 0.0, "mean_absolute_difference_in_changes_between_members_as_percent_of_their_mean_size": 6.8}}}, {"quantity": "shift from free Cl2's Cl bonded to Cl, in eV", "methods_and_checks": ["Plane-wave PAW DFT in VASP 6.6.1, as the difference of total energies with and without a core hole, corrected on a surface for the hole's periodic images. Each functional takes the same structure, which r²SCAN+rVV10 in our DFT code relaxed, mostly from a learned potential's proposal. Each element's binding energies are tied to one measured line, so the functionals' agreement on their size shows little, and it's their changes between members that test them. The runs have a frozen core, and on our test molecules r²SCAN's 2p shifts of Al, Si, P and S were on average 6 to 7% larger than all-electron PySCF's, by up to 0.6 eV, and some metals' were off by as large a share or more. A small shift whose initial- and final-state parts nearly cancel can be off by a larger one. A member with unlike atoms of an element gives the sort that its note names. Unless the quantity names an element, that atom can be of another element from one member to the next, as the one that binds comes first. Outside metals each face has its own zero, its vacuum level, so a change of binding energy between faces includes that of their potentials, and spectra wouldn't show it as it stands. Members can differ in their site and coverage, and their own records have the known errors."], "members": [{"member": "bare Al(111)", "note": "2p3/2 of Cl, bonded to Al of the surface; counted from free Cl2's Cl bonded to Cl; its sort is unchecked against measurements", "r²SCAN": -5.81, "RPBE": -5.78, "PBEsol": -5.67}, {"member": "bare Co(0001)", "note": "2p3/2 of Cl, bonded to 3 Co of the surface; counted from free Cl2's Cl bonded to Cl", "r²SCAN": -4.24, "RPBE": -4.34, "PBEsol": -4.08}, {"member": "bare Cu(111)", "note": "2p3/2 of Cl, bonded to 3 Cu of the surface; counted from free Cl2's Cl bonded to Cl", "r²SCAN": -4.77, "RPBE": -4.86, "PBEsol": -4.62}, {"member": "bare Mo(110)", "note": "2p3/2 of Cl, bonded to 3 Mo of the surface; counted from free Cl2's Cl bonded to Cl", "r²SCAN": -3.86, "RPBE": -3.93, "PBEsol": -3.67}, {"member": "bare Ru(0001)", "note": "2p3/2 of Cl, bonded to 3 Ru of the surface; counted from free Cl2's Cl bonded to Cl", "r²SCAN": -4.04, "RPBE": -4.06, "PBEsol": -3.78}, {"member": "bare Rh(111)", "note": "2p3/2 of Cl, bonded to 3 Rh of the surface; counted from free Cl2's Cl bonded to Cl", "r²SCAN": -4.22, "RPBE": -4.22, "PBEsol": -3.93}, {"member": "bare Pd(111)", "note": "2p3/2 of Cl, bonded to 3 Pd of the surface; counted from free Cl2's Cl bonded to Cl", "r²SCAN": -4.63, "RPBE": -4.64, "PBEsol": -4.35}, {"member": "bare Ta(110)", "note": "2p3/2 of Cl, bonded to 3 Ta of the surface; counted from free Cl2's Cl bonded to Cl", "r²SCAN": -3.31, "RPBE": -3.44, "PBEsol": -3.27}, {"member": "bare W(110)", "note": "2p3/2 of Cl, bonded to 3 W of the surface; counted from free Cl2's Cl bonded to Cl; its sort is unchecked against measurements", "r²SCAN": -3.38, "RPBE": -3.48, "PBEsol": -3.29}, {"member": "bare Ir(111)", "note": "2p3/2 of Cl, bonded to 3 Ir of the surface; counted from free Cl2's Cl bonded to Cl", "r²SCAN": -3.57, "RPBE": -3.6, "PBEsol": -3.34}, {"member": "bare Pt(111)", "note": "2p3/2 of Cl, bonded to 3 Pt of the surface; counted from free Cl2's Cl bonded to Cl", "r²SCAN": -3.76, "RPBE": -3.83, "PBEsol": -3.55}], "agreement": {"margin": 0.1, "all methods": {"on_each_member's_sign": {"agree": 11, "disagree": 0}, "on_each_pair's_order": {"agree": 50, "disagree": 0, "too_close_to_tell": 5}}, "RPBE against r²SCAN": {"on_each_member's_sign": {"agree": 11, "disagree": 0}, "on_each_pair's_order": {"agree": 52, "disagree": 0, "too_close_to_tell": 3}, "mean_difference": -0.0536, "mean_absolute_difference_as_percent_of_the_mean_size": 1.4, "mean_absolute_difference_in_changes_between_members_as_percent_of_their_mean_size": 7.3}, "PBEsol against r²SCAN": {"on_each_member's_sign": {"agree": 11, "disagree": 0}, "on_each_pair's_order": {"agree": 50, "disagree": 0, "too_close_to_tell": 5}, "mean_difference": 0.185, "mean_absolute_difference_as_percent_of_the_mean_size": 4.5, "mean_absolute_difference_in_changes_between_members_as_percent_of_their_mean_size": 11.4}}}, {"quantity": "shift from the substrate's own line, of a surface atom that the species has changed, in eV", "methods_and_checks": ["Plane-wave PAW DFT in VASP 6.6.1, as the difference of total energies with and without a core hole, corrected on a surface for the hole's periodic images. Each functional takes the same structure, which r²SCAN+rVV10 in our DFT code relaxed, mostly from a learned potential's proposal. Each element's binding energies are tied to one measured line, so the functionals' agreement on their size shows little, and it's their changes between members that test them. The runs have a frozen core, and on our test molecules r²SCAN's 2p shifts of Al, Si, P and S were on average 6 to 7% larger than all-electron PySCF's, by up to 0.6 eV, and some metals' were off by as large a share or more. A small shift whose initial- and final-state parts nearly cancel can be off by a larger one. A member with unlike atoms of an element gives the sort that its note names. Unless the quantity names an element, that atom can be of another element from one member to the next, as the one that binds comes first. Outside metals each face has its own zero, its vacuum level, so a change of binding energy between faces includes that of their potentials, and spectra wouldn't show it as it stands. Members can differ in their site and coverage, and their own records have the known errors."], "members": [{"member": "bare Al(111)", "note": "2p3/2 of surface Al bonded to 6 Al, and to Cl of the species; its sort is unchecked against measurements", "r²SCAN": 0.36, "RPBE": 0.38, "PBEsol": 0.38}, {"member": "bare Co(0001)", "note": "2p3/2 of surface Co bonded to 9 Co, and to Cl of the species; its own record has a doubt", "r²SCAN": -0.18, "RPBE": -0.2, "PBEsol": -0.21}, {"member": "bare Cu(111)", "note": "2p3/2 of surface Cu bonded to 9 Cu, and to Cl of the species", "r²SCAN": -0.22, "RPBE": -0.23, "PBEsol": -0.23}, {"member": "bare Mo(110)", "note": "3d5/2 of surface Mo bonded to 10 Mo, and to Cl of the species", "r²SCAN": -0.15, "RPBE": -0.17, "PBEsol": -0.16}, {"member": "bare Ru(0001)", "note": "3d5/2 of surface Ru bonded to 9 Ru, and to Cl of the species", "r²SCAN": -0.3, "RPBE": -0.29, "PBEsol": -0.27}, {"member": "bare Rh(111)", "note": "3d5/2 of surface Rh bonded to 9 Rh, and to Cl of the species", "r²SCAN": -0.35, "RPBE": -0.35, "PBEsol": -0.34}, {"member": "bare Pd(111)", "note": "3d5/2 of surface Pd bonded to 9 Pd, and to Cl of the species", "r²SCAN": -0.07, "RPBE": -0.08, "PBEsol": -0.08}, {"member": "bare Ta(110)", "note": "4f7/2 of surface Ta bonded to 10 Ta, and to Cl of the species", "r²SCAN": 0.5, "RPBE": 0.46, "PBEsol": 0.47}, {"member": "bare W(110)", "note": "4f7/2 of surface W bonded to 10 W, and to Cl of the species; its sort is unchecked against measurements", "r²SCAN": -0.13, "RPBE": -0.13, "PBEsol": -0.12}, {"member": "bare Ir(111)", "note": "4f7/2 of surface Ir bonded to 9 Ir, and to Cl of the species", "r²SCAN": -0.35, "RPBE": -0.35, "PBEsol": -0.33}, {"member": "bare Pt(111)", "note": "4f7/2 of surface Pt bonded to 9 Pt, and to Cl of the species", "r²SCAN": -0.11, "RPBE": -0.13, "PBEsol": -0.13}], "agreement": {"margin": 0.1, "all methods": {"on_each_member's_sign": {"agree": 10, "disagree": 0, "too_close_to_tell": 1}, "on_each_pair's_order": {"agree": 35, "disagree": 0, "too_close_to_tell": 20}}, "RPBE against r²SCAN": {"on_each_member's_sign": {"agree": 10, "disagree": 0, "too_close_to_tell": 1}, "on_each_pair's_order": {"agree": 36, "disagree": 0, "too_close_to_tell": 19}, "mean_difference": -0.00818, "mean_absolute_difference_as_percent_of_the_mean_size": 5.5, "mean_absolute_difference_in_changes_between_members_as_percent_of_their_mean_size": 6.6}, "PBEsol against r²SCAN": {"on_each_member's_sign": {"agree": 10, "disagree": 0, "too_close_to_tell": 1}, "on_each_pair's_order": {"agree": 35, "disagree": 0, "too_close_to_tell": 20}, "mean_difference": -0.00182, "mean_absolute_difference_as_percent_of_the_mean_size": 7.4, "mean_absolute_difference_in_changes_between_members_as_percent_of_their_mean_size": 8.4}}}]}